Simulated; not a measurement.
{"formula": "KNO3", "space_group": "Pnma", "property": "Seebeck coefficient against doping and temperature", "of": {"carriers": "holes"}, "method": {"name": "Boltzmann equation at a constant relaxation time, on r²SCAN's bands with spin–orbit coupling", "program": "The DFT code and BoltzTraP2 26.3.1", "known_error": "In our only tests with gaps over 1 eV in r²SCAN, on three oxides and TiCoSb, whose gaps reach 2.2 eV, it fell short of all 14 measured coefficients, typically by a third."}, "notes": ["BoltzTraP2 interpolated the bands from 63 k-points that symmetry leaves distinct, and misses further points near the edges by about 1 meV.", "Each mass is that of one parabolic band with as many holes and the same conductivity or Seebeck coefficient.", "The values without an axis are for grains of all orientations side by side.", "While one sign of carrier conducts, the coefficient depends on how the relaxation time changes with energy, and not on its length. The second set of values has scattering in proportion to the density of states, which in doped crystals missed measurements by more, nearly always falling short, and sometimes had the wrong sign.", "Doping only moves the Fermi level in the static crystal's bands, which is crude at 10²¹ per cm³. Phonon drag and polarons are left out, and whether the crystal can be so doped or so heated isn't calculated.", "The remaining notes are on the crystal's structure and ground state.", "The gap in r²SCAN is typically 20 to 30% too narrow, by our tests."], "caution": "Some of these results are doubtful; see the notes after them.", "structure": {"cell": {"a": 7.114, "b": 5.753, "c": 7.058}, "sites": [["K", "4c", 0.1419, 0.25, 0.0962], ["N", "4c", 0.135, 0.25, 0.6387], ["O", "4c", 0.2469, 0.25, 0.5021], ["O", "8d", 0.0798, 0.0615, 0.7085]], "relaxed_in": "r²SCAN", "starting_structure": "a calculated one from the Materials Project"}, "values": {"net_doping_per_cm3": [1e+18, 1e+19, 1e+20, 1e+21], "seebeck_coefficient_microvolt_per_K": {"300 K": [805, 607, 408, 213], "600 K": [853, 655, 456, 257], "900 K": [868, 669, 470, 270]}, "seebeck_coefficient_with_scattering_by_density_of_states_microvolt_per_K": {"300 K": [758, 560, 362, 169], "600 K": [828, 630, 431, 233], "900 K": [853, 655, 456, 256]}, "seebeck_coefficient_by_axis_microvolt_per_K": {"a": {"300 K": [819, 621, 423, 227], "600 K": [864, 666, 468, 268], "900 K": [876, 678, 479, 278]}, "b": {"300 K": [795, 597, 398, 202], "600 K": [842, 643, 445, 245], "900 K": [858, 659, 461, 260]}, "c": {"300 K": [804, 606, 408, 214], "600 K": [862, 664, 465, 267], "900 K": [876, 677, 479, 279]}}, "conductivity_over_relaxation_time_1e18_per_ohm_m_s": {"300 K": [0.0018, 0.018, 0.18, 1.6], "600 K": [0.001, 0.01, 0.1, 0.99], "900 K": [0.00073, 0.0073, 0.073, 0.7]}, "conductivity_over_relaxation_time_by_axis_1e18_per_ohm_m_s": {"a": {"300 K": [0.002, 0.02, 0.2, 1.9], "600 K": [0.0013, 0.013, 0.13, 1.3], "900 K": [0.00096, 0.0096, 0.095, 0.92]}, "b": {"300 K": [0.0028, 0.028, 0.28, 2.6], "600 K": [0.0015, 0.015, 0.15, 1.4], "900 K": [0.001, 0.01, 0.1, 0.95]}, "c": {"300 K": [0.00051, 0.0051, 0.05, 0.47], "600 K": [0.00031, 0.0031, 0.031, 0.3], "900 K": [0.00023, 0.0023, 0.023, 0.22]}}, "fermi_level_below_the_valence_band_top_eV": {"300 K": [-0.19, -0.13, -0.07, -0.01], "600 K": [-0.43, -0.32, -0.2, -0.07], "900 K": [-0.69, -0.51, -0.33, -0.15]}, "conductivity_mass_in_electron_masses": {"300 K": [16, 16, 16, 17], "600 K": [27, 27, 27, 28], "900 K": [39, 39, 39, 40]}, "seebeck_mass_in_electron_masses": {"300 K": [11, 11, 11, 11], "600 K": [8.1, 8.1, 8.1, 7.7], "900 K": [6.0, 6.0, 6.0, 5.7]}, "highest_power_factor_over_relaxation_time_1e10_W_per_m_K2_s": {"300 K": 7.4, "600 K": 6.6, "900 K": 5.1}, "doping_at_that_power_factor_per_cm3": {"300 K": 1e+21, "600 K": 1e+21, "900 K": 1e+21}, "seebeck_coefficient_at_that_power_factor_microvolt_per_K": {"300 K": 213, "600 K": 257, "900 K": 270}, "gap_of_these_bands_eV": 3.9}, "ground_state": {"method": "r²SCAN", "program": "dft", "energy_above_hull_meV_per_atom": 15, "magnetic_order": "none"}, "notes_on_the_results": {"notes": ["The holes are so heavy that they may hop rather than move in bands, which the calculation assumes.", "The bands have a gap of 3.90 eV, against a gap of 3.90 eV without spin–orbit coupling.", "Within 0.3 eV of their top, the valence bands have maxima at Γ (one valley), at the zone-boundary point k = (0, 0, 0.5) (one valley, 0.02 eV lower), at the zone-boundary point k = (0.5, 0, 0) (one valley, 0.05 eV lower), at Γ (one valley, 0.08 eV lower) and further off at other points. Here k is in the reciprocal axes of the conventional cell. Valleys with a barrier of under 15 meV between them count as one.", "The highest power factor is sought among the dopings of 10¹⁷ to 10²¹ per cm³ that give the coefficient the carriers' own sign, and leave the Fermi level within 0.5 eV of the gap. At 300, 600 and 900 K it is still rising at one of those limits.", "The remaining notes are on the crystal's structure and ground state.", "The crystal's relaxation moved far from the starting structure.", "The crystal lies 15 meV per atom above another structure of this formula, a measured one (COD 9012754) in space group Pnma too but with its atoms arranged differently."]}, "run_times": {"this_property": ["r²SCAN+SOC single point with band energies, 2 runs (20 atoms, 36 k-points): 13 s (bands at 52 k-points) and 14 s (bands at 35 k-points) on 16 vCPUs (AMD EPYC).", "BoltzTraP2, band interpolation and Boltzmann transport (20 atoms, 8 bands, 63 irreducible k-points): 5 s on 4 vCPUs (AMD EPYC).", "BoltzTraP2, band interpolation and search for valleys (20 atoms, 8 bands, 63 irreducible k-points): 3 s on 4 vCPUs (AMD EPYC).", "Together these used 7.7 vCPU-minutes."]}}